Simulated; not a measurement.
{"formula": "FeNi12Sb3", "space_group": "P4/mmm", "property": "relaxed structure and formation energy", "method": {"name": "r²SCAN", "program": "dft", "known_error": "On magnetic metals in our tests, it missed measured formation enthalpies by 0.08 eV per atom and volumes by 2% on average. Its competing phases and elements may have used any of our builds. Put on one zero, their energies agreed within 0.13 meV per atom in nine of ten, but about one magnetic run in fifty ended in another state."}, "notes": ["A learned potential took the relaxation's first steps, and DFT finished it. No distortion of lower symmetry was looked for, except any that an order of spins or orbitals brings, so the crystal may be unstable against one.", "The values with spin–orbit coupling rest on a further run, with no atom moved and the spins started along c. All the others leave it out.", "The hull is built from a list of measured and predicted phases of these elements, in the same method. Most of those were relaxed by a learned potential and then loosely by DFT, which in a few left the potential's cell as it was.", "In our tests the cohesive energies of 22 transition metals missed by 0.4 eV per atom on average, and a compound carries its elements' errors in proportion.", "The states at the Fermi level are averaged over about 0.1 eV.", "A label such as Ni1 counts that element's sites, in the structure's order.", "Our list of phases has no other structure of this formula, so none was compared.", "r²SCAN puts the magnetic metals Cr, Fe and Co too low in energy beside many of their compounds, so one that has been made can seem unstable, most of all where that element is among its competing phases. In our tests, the formation energies of CoSb, Co₂P, Zr₂Co, HfCo₂, FeGe, FeSi and Cr₃Si lay about 0.1 to 0.2 eV per atom above measured ones, but those of Pt's alloys with Cr or Fe (CrPt₃, FePt, FePt₃ and Fe₃Pt) lay about as far below.", "r²SCAN can give a metal moments that are too large, or that the real one lacks, and can choose the wrong order."], "caution": "Some of these results are doubtful; see the notes after them.", "structure": {"cell": {"a": 3.663, "c": 14.503}, "sites": [["Fe", "1a", 0, 0, 0], ["Ni", "1c", 0.5, 0.5, 0], ["Ni", "1d", 0.5, 0.5, 0.5], ["Ni", "2h", 0.5, 0.5, 0.2456], ["Ni", "4i", 0, 0.5, 0.1142], ["Ni", "4i", 0, 0.5, 0.3722], ["Sb", "1b", 0, 0, 0.5], ["Sb", "2g", 0, 0, 0.2426]], "relaxed_in": "r²SCAN", "before_relaxation": {"source": "a calculated one from the Alexandria database", "space_group": "P4/mmm", "cell": {"a": 3.705, "c": 14.605}, "sites": [["Fe", "1a", 0, 0, 0], ["Ni", "1c", 0.5, 0.5, 0], ["Ni", "1d", 0.5, 0.5, 0.5], ["Ni", "2h", 0.5, 0.5, 0.2462], ["Ni", "4i", 0, 0.5, 0.1141], ["Ni", "4i", 0, 0.5, 0.372], ["Sb", "1b", 0, 0, 0.5], ["Sb", "2g", 0, 0, 0.2412]]}}, "values": {"formation_energy_eV_per_atom": -0.088, "energy_above_hull_meV_per_atom": 41, "cohesive_energy_eV_per_atom": 4.35, "band_gap_eV": 0.0, "states_at_fermi_level_per_eV_per_atom": 0.88, "unenhanced_sommerfeld_coefficient_mJ_per_K2_per_mol_of_atoms": 2.07, "density_g_per_cm3": 9.61, "volume_Å3_per_atom": 12.16, "magnetic_order": "ferromagnetic", "kind_of_order_is_decided_in_this_method": false, "net_moment_μB_per_formula_unit": 6.02, "formation_energy_with_spin_orbit_eV_per_atom": -0.086, "band_gap_with_spin_orbit_eV": 0.0, "states_at_fermi_level_with_spin_orbit_per_eV_per_atom": 0.88, "dimensions_of_bonding": 3, "is_polar": false, "nearest_neighbours_Å": {"Fe–Ni": 2.47, "Ni–Ni": 2.47, "Ni–Sb": 2.59}, "neighbours": {"Fe": "12 Ni (8 at 2.47 and 4 at 2.59 Å) [cuboctahedron]", "Ni1": "8 Ni at 2.47 Å and 4 Fe at 2.59 Å [cuboctahedron]", "Ni2, Ni3 and Ni5": "4 Sb at 2.59 to 2.62 Å and 8 Ni at 2.59 to 2.64 Å [cuboctahedron]", "Ni4": "2 Fe at 2.47 Å, 8 Ni (2 at 2.47, 4 at 2.59 and 2 at 2.64 Å) and 2 Sb at 2.61 Å [cuboctahedron]", "Sb1 and Sb2": "12 Ni at 2.59 to 2.62 Å [cuboctahedron]"}, "shortest_distances_of_other_pairs_Å": {"Fe–Sb": 3.52, "Fe–Fe": 3.66, "Sb–Sb": 3.66}, "lowest_mixture_of_other_formulas": [{"formula": "FeNi8", "space_group": "I4/mmm", "share_of_atoms": 0.562, "formation_energy_eV_per_atom": -0.06, "structure_is_from": "Alexandria"}, {"formula": "NiSb", "space_group": "P6_3/mmc", "share_of_atoms": 0.375, "formation_energy_eV_per_atom": -0.255, "structure_is_from": "the Materials Project"}, {"formula": "Ni", "share_of_atoms": 0.062}], "energy_above_that_mixture_meV_per_atom": 41}, "notes_on_the_results": {"notes": ["The formation energy is relative to ferromagnetic bcc Fe, ferromagnetic fcc Ni and rhombohedral Sb.", "The relaxed crystal is itself among the listed phases, one from Alexandria.", "The magnetic order is undecided, since the lowest states are too close to rank with confidence."]}, "run_times": {"relaxation_and_ground_state": ["The learned potential PET-OMat, first guess at the structure, which DFT may not use (16 atoms): 11 s on 4 vCPUs (AMD EPYC).", "r²SCAN single point, 4 runs (16 atoms): from 33 s (50 k-points, spin-polarised) to 55 s (256 k-points, spin-polarised, light settings) on 4 vCPUs (Intel Xeon), summing to 2.8 min.", "r²SCAN single point, 9 runs (spin-polarised): from 15 s (32 atoms, 128 k-points, light settings) to 2.7 min (16 atoms, 1,176 k-points) on 16 vCPUs, summing to 9.8 min.", "r²SCAN relaxation (16 atoms, 196 k-points, spin-polarised, 5 steps): 20 s on 16 vCPUs (AMD EPYC).", "r²SCAN single point with band energies (16 atoms, 1,296 k-points, bands at 130 k-points, spin-polarised): 49 s on 16 vCPUs (AMD EPYC).", "r²SCAN single point with density of states (16 atoms, 98 k-points, 784-point k-mesh for the density of states, spin-polarised): 22 s on 16 vCPUs (AMD EPYC).", "r²SCAN+SOC single point with density of states (16 atoms, 98 k-points, 784-point k-mesh for the density of states): 80 s on 16 vCPUs (Intel Xeon).", "Together these used 3.6 vCPU-hours."]}}